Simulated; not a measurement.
{"formula": "CoNiAs4", "space_group": "P2/m", "property": "optical response and colour of a metal", "method": {"name": "r²SCAN", "program": "dft", "known_error": "In our tests on 21 metals, its reflectance near 633 nm missed the measured one by 4 percentage points in the median, but by 19 to 28 in copper, TiN and AuAl₂, and in an earlier test by 38 in VN."}, "notes": ["The spectrum is that of independent particles, without local fields or spin–orbit coupling. The free electrons' damping isn't calculated, but taken as 0.1 eV. The transitions between bands are smeared by 0.1 eV, and their lifetimes, which would smooth peaks and dips, are left out.", "A reflectance is a flat surface's at normal incidence, and the colour is that of its mirror reflection in daylight. They and ε are means over polarisations. The film is free-standing and has that mean ε, and the sunlight is AM1.5G. The sphere is far smaller than the wavelength, and a value for a range is a mean over photon energy.", "The lowest plasmon is taken as the first energy at which ε₁ rises through zero with an ε₂ under 2, or under 5 if that zero is sharp. The strongest peak of energy loss can lie far higher. Over 8 eV ε₁ often grazes zero, so the plasmon can be many eV wide, and another zero could have counted. Its energy hasn't been tested against measurement.", "The remaining notes are on the crystal's structure and ground state.", "r²SCAN puts the magnetic metals Cr, Fe and Co too low in energy beside many of their compounds, so one that has been made can seem unstable, most of all where that element is among its competing phases."], "values": {"unscreened_plasma_energy_of_free_electrons_eV": 3.57, "least_unscreened_plasma_energy_over_polarisations_eV": 2.62, "polarisation_of_plasmon_and_onset": "in the direction in which the crystal conducts best", "lowest_plasmon_eV": 20.85, "interband_onset_eV": null, "reflectance_percent": {"450 nm": 54, "550 nm": 55, "633 nm": 52, "650 nm": 51}, "permittivity_at_633_nm": {"ε1": 18, "ε2": 23}, "interband_ε2": {"0.5 eV": 8.6, "0.75 eV": 13, "1 eV": 13, "1.25 eV": 23, "1.5 eV": 22, "2 eV": 24, "3 eV": 23, "5 eV": 10}, "colour_CIELAB": {"L*": 79, "a*": -3, "b*": 1, "C*": 3}, "sunlight_absorbed_by_an_opaque_piece_percent": 47, "daylight_through_a_10_nm_film_percent": 15, "width_of_hyperbolic_range_eV": 0.04, "absorption_of_a_small_sphere_in_water_um2_per_um3": {"400 to 700 nm": 8.3, "700 to 1350 nm": 3.3}, "mean_interband_ε2_from_800_to_2500_nm": 16}, "structure": {"cell": {"a": 4.881, "b": 3.36, "c": 5.794, "beta": 90.1}, "sites": [["Co", "1a", 0, 0, 0], ["Ni", "1h", 0.5, 0.5, 0.5], ["As", "2m", 0.1927, 0, 0.3645], ["As", "2n", 0.3006, 0.5, 0.8715]], "relaxed_in": "r²SCAN", "starting_structure": "a calculated one from the Materials Project"}, "ground_state": {"method": "r²SCAN", "program": "dft", "energy_above_hull_meV_per_atom": 14, "magnetic_order": "none"}, "notes_on_the_results": {"notes": ["The free electrons' plasma energy is 3.57 eV (4.7 along b, 3.1 at 18° from a and 2.6 at 18° from c). The plasmon is given for light polarised in the direction in which the crystal conducts best. That polarisation's ε₁ first rises through zero at 0.87 eV, but with an ε₂ of 13 that is too damped to count as a plasmon. The lowest zero that is sharp, or has little loss, is the plasmon at 20.85 eV.", "Up to 8 eV, the mean ε₂ of the transitions between bands has local peaks of 26 at 1.4 eV and 29 at 2.3 eV. For light polarised in the direction in which the crystal conducts best, the ε₂ of the transitions between bands is already over 1 at 0.3 eV, the lowest energy that is looked at, so no onset is given. A clear window, in which it stays under 1 just above the plasmon, is looked for only where the plasmon lies under 5 eV.", "At 633 nm, depending on the polarisation, the reflectance runs from 50 to 54%, a contrast of 4 points.", "The absorption of a small sphere of it in water has no strong, clear peak between 0.5 and 5 eV, but rises to 57 μm² per μm³ by 5 eV. The sphere's plasmon needs ε₁ near −3.5 and a small ε₂.", "From 2.89 eV to 3.76 eV, ε₁ is negative for one polarisation and positive for another, and that is the widest of several such stretches. But to count as hyperbolic it has to be larger in size than ε₂ in both, and no such range is 0.05 eV wide. Within that stretch it comes nearest at 3.16 eV, where ε is −6.4 + 23i along b and 7.2 + 26i at 24° from c."]}, "run_times": {"this_property": ["r²SCAN single point with independent-particle optics (6 atoms, 660 k-points, 330-point k-mesh for the optics, 89 bands, k·p interpolation between the k-points): 92 s on 4 vCPUs (AMD EPYC)."]}}